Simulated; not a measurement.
{"formula": "BaCe2O4", "space_group": "Pnma", "property": "a calculation that gave no result", "of": {"calculation": "a slab", "settings": {"faces": 3, "most_electrons": 3000, "hybrid_electrons": 1200, "states": true, "thickness": 12, "hybrid": true}, "face": "(1 0 1)", "cut": "2 of 3"}, "method": {"name": "a slab, for the crystal as relaxed in r²SCAN+U (U = 1 eV on Ce)", "program": "dft"}, "notes": ["The remaining notes are on the crystal's structure and ground state.", "In our tests on UO₂, CeO₂ and CeF₃, the gap in r²SCAN+U was about 1 to 3 eV too narrow (against the measured gaps in Chen and Kaltsoyannis, J. Phys. Chem. C 126, 11426, 2022; Lukens et al., Chemical Science, 2023; and Itoh et al., Journal of Luminescence, 2009).", "r²SCAN+U can choose the wrong magnetic order, or give one to a crystal that really has none."], "caution": "The crystal's structure or ground state is in some doubt; see the notes after the results.", "structure": {"cell": {"a": 10.675, "b": 3.645, "c": 12.57}, "sites": [["Ba", "4c", 0.249, 0.25, 0.1472], ["Ce", "4c", 0.0766, 0.25, 0.8878], ["Ce", "4c", 0.0795, 0.25, 0.3874], ["O", "4c", 0.0706, 0.25, 0.5765], ["O", "4c", 0.2878, 0.25, 0.8256], ["O", "4c", 0.3768, 0.25, 0.5181], ["O", "4c", 0.4857, 0.25, 0.2834]], "relaxed_in": "r²SCAN+U (U = 1 eV on Ce)", "starting_structure": "a calculated one from the Materials Project"}, "ground_state": {"method": "r²SCAN+U", "program": "dft", "energy_above_hull_meV_per_atom": 0, "magnetic_order": "ferromagnetic", "kind_of_order_is_decided_in_this_method": false}, "notes_on_the_results": {"notes": ["The slab of (1 0 1) gave no values. A run needed more time or memory than it was given.", "The remaining notes are on the crystal's structure and ground state.", "Learned potentials relaxed some other structures of this formula and put them higher, and DFT didn't calculate them, so one may still be lower.", "The magnetic order is undecided, since the lowest states are too close to rank with confidence.", "The gap depends on the order: in r²SCAN+U and on the same k-points, another state, with opposed spins and no net moment, has a gap that is 0.12 eV wider."]}, "run_times": {"this_calculation": ["The learned potential PET-OMat, first guess at the structure, which DFT may not use (28 atoms): 7 s on 4 vCPUs (Intel Xeon).", "The learned potential PET-OMat, screening and relaxations of candidate slabs, 4 runs: from 60 s (at most 96 atoms, 1 face) to 6.3 min (at most 200 atoms, 4 faces) on 16 vCPUs, summing to 11 min.", "r²SCAN+U relaxation in a fixed cell, with its SCF unconverged, 4 runs (spin-polarised, cell with vacuum): from 8.6 min (28 atoms, 21 k-points) to 2.6 h (56 atoms, 15 k-points) on 16 vCPUs (AMD EPYC), summing to 5.1 h.", "r²SCAN+U relaxation in a fixed cell, 3 runs (spin-polarised, cell with vacuum): from 93 min (28 atoms, 21 k-points, 11 steps) to 4.2 h (56 atoms, 15 k-points, 3 steps) on 32 vCPUs (AMD EPYC), summing to 8.6 h.", "r²SCAN+U relaxation in a fixed cell, 6 runs (spin-polarised): from 13 min (28 atoms, 72 k-points, 4 steps) to 2.0 h (56 atoms, 48 k-points, 4 steps) on 16 vCPUs (AMD EPYC), summing to 4.9 h.", "r²SCAN+U single point, 7 runs (spin-polarised): from 85 s (28 atoms, 72 k-points) to 50 min (28 atoms, 75 k-points, cell with vacuum) on 16 vCPUs (AMD EPYC), summing to 2.0 h.", "r²SCAN+U single point, 4 runs (spin-polarised): from 5.1 min (28 atoms, 540 k-points) to 86 min (84 atoms, 16 k-points, cell with vacuum) on 32 vCPUs, summing to 3.1 h.", "r²SCAN+U single point, with its SCF unconverged, 6 runs (spin-polarised, cell with vacuum): from 51 min (84 atoms, 16 k-points) to 3.5 h (84 atoms, 60 k-points) on 32 vCPUs, summing to 12 h.", "r²SCAN+U single point, out of memory, 4 runs (spin-polarised, cell with vacuum): from 2 s to 3 s (both of those: 84 atoms, 16 k-points) on 32 vCPUs, summing to 10 s.", "r²SCAN+U relaxation in a fixed cell, unfinished (56 atoms, 14 k-points, spin-polarised, cell with vacuum): 5.0 h on 32 vCPUs (AMD EPYC).", "r²SCAN+U single point with band energies (28 atoms, 48 k-points, bands at 1 k-point, spin-polarised): 2.0 min on 16 vCPUs (AMD EPYC).", "r²SCAN+U single point with band energies (28 atoms, 24 k-points, bands at 1 k-point, spin-polarised): 3.1 min on 4 vCPUs (AMD EPYC).", "HSE06 single point with band energies (28 atoms, 24 k-points, bands at 1 k-point, spin-polarised): 11 min on 32 vCPUs (AMD EPYC).", "Together these used 1133 vCPU-hours."]}}